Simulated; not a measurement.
{"formula": "CeBi2O4Cl", "space_group": "P4/mmm", "property": "relaxed structure and formation energy", "method": {"name": "r²SCAN+U (U = 1 eV on Ce)", "program": "dft", "known_error": "On oxides and halides of Ce and uranium in our tests, it missed measured formation enthalpies by 0.04 eV per atom on average."}, "notes": ["A learned potential took the relaxation's first steps, and DFT finished it. No distortion of lower symmetry was looked for, except any that an order of spins or orbitals brings, so the crystal may be unstable against one.", "The values with spin–orbit coupling rest on a further run, with no atom moved and the spins started along c. All the others leave it out. Without spin–orbit coupling, the formation energy of a compound of Pb or Bi is probably too low.", "The hull is built from a list of measured and predicted phases of these elements, in the same method. Most of those were relaxed by a learned potential and then loosely by DFT, which in a few left the potential's cell as it was.", "The energies of the metals with a U, and of O₂, F₂ and Cl₂, each have a shift that is fitted to measured formation enthalpies.", "Our list of phases has no other structure of this formula, so none was compared.", "The formation energy isn't corrected for spin–orbit coupling.", "r²SCAN+U can choose the wrong magnetic order, or give one to a crystal that really has none."], "caution": "Some of these results are doubtful; see the notes after them.", "values": {"formation_energy_eV_per_atom": -2.255, "energy_above_hull_meV_per_atom": 1, "band_gap_eV": 0.0, "states_at_fermi_level_per_eV_per_atom": 0.27, "unenhanced_sommerfeld_coefficient_mJ_per_K2_per_mol_of_atoms": 0.64, "density_g_per_cm3": 7.8, "volume_Å3_per_atom": 17.49, "magnetic_order": "antiferromagnetic", "kind_of_order_is_decided_in_this_method": false, "net_moment_μB_per_formula_unit": 0.0, "band_gap_with_spin_orbit_eV": 0.0, "states_at_fermi_level_with_spin_orbit_per_eV_per_atom": 0.31, "dimensions_of_bonding": 3, "is_polar": false, "nearest_neighbours_Å": {"Bi–O": 2.25, "Ce–O": 2.46, "Bi–Cl": 3.4}, "neighbours": {"Ce": "8 O at 2.46 Å [CeO₈ cube]", "Bi": "4 O at 2.25 Å and 4 Cl at 3.40 Å", "O": "2 Bi at 2.25 Å and 2 Ce at 2.46 Å", "Cl": "8 Bi at 3.40 Å"}, "shortest_distances_of_other_pairs_Å": {"Ce–Bi": 3.78, "Bi–Bi": 3.87, "Ce–Ce": 3.95}, "lowest_mixture_of_other_formulas": [{"formula": "Bi4O5Cl2", "space_group": "P2_1", "share_of_atoms": 0.458, "formation_energy_eV_per_atom": -1.441, "structure_is_by_analogy": true}, {"formula": "CeO2", "space_group": "Fm-3m", "share_of_atoms": 0.375, "formation_energy_eV_per_atom": -3.768, "structure_is_from": "the Materials Project"}, {"formula": "BiOCl", "space_group": "P4/nmm", "share_of_atoms": 0.125, "formation_energy_eV_per_atom": -1.456, "structure_is_from": "the Materials Project"}, {"formula": "Bi", "share_of_atoms": 0.042}], "energy_above_that_mixture_meV_per_atom": 1}, "structure": {"cell": {"a": 3.954, "c": 8.951}, "sites": [["Ce", "1a", 0, 0, 0], ["Bi", "2h", 0.5, 0.5, 0.2837], ["O", "4i", 0, 0.5, 0.1633], ["Cl", "1b", 0, 0, 0.5]], "relaxed_in": "r²SCAN+U (U = 1 eV on Ce)", "before_relaxation": {"source": "a calculated one from the Alexandria database", "space_group": "P4/mmm", "cell": {"a": 3.997, "c": 8.852}, "sites": [["Ce", "1a", 0, 0, 0], ["Bi", "2h", 0.5, 0.5, 0.2855], ["O", "4i", 0, 0.5, 0.1607], ["Cl", "1b", 0, 0, 0.5]]}}, "notes_on_the_results": {"notes": ["The states at the Fermi level are averaged over about 0.1 eV. Its bands overlap so little that this average may be what gives it most of them, so they and the Sommerfeld coefficient are only rough.", "Through its 8 O, Ce shares edges with 4 Ce and 8 Bi. Through its 4 O and 4 Cl, Bi shares faces with 5 Bi, edges with 4 Ce and 4 Bi, and corners with 8 Bi.", "The formation energy is relative to Ce's fitted energy, rhombohedral Bi, O₂'s fitted energy and Cl₂'s fitted energy.", "The relaxed crystal is itself among the listed phases, one built by analogy with a form of NdBi₂O₄Cl.", "The magnetic order is undecided, since the lowest states are too close to rank with confidence.", "An order of the f orbitals strains the crystal by up to 0.4%, which is averaged out in the structure that is given.", "Occupations of the f shells' natural orbitals, out of 1 for each spin, with U = 1 eV on Ce: Ce, majority 0.84, 0.06, 0.03, 0.02, 0.01 × 3 and minority 0.05, 0.02 × 3, 0.01 × 3.", "The electrons with a U may settle in several states, and this is the lowest that a search found in this cell. The orbitals with a U have less symmetry than the starting structure, and the atoms were free to follow. The moment on Ce is the spin alone, without the orbital moment, which opposes the spin and is usually larger.", "It has no gap, as the valence and conduction bands overlap, by at least 0.08 eV.", "With spin–orbit coupling it has no gap, as the valence and conduction bands overlap by at least 0.09 eV. Without it there is none, as they overlap by at least 0.08 eV. The two overlaps come from different k-points, so a change in them needn't all be the coupling's.", "The crystal comes out as a metal with its U, which suits insulators: a U favours moments, and an order of charges or orbitals that would open a gap can be missed."]}, "run_times": {"relaxation_and_ground_state": ["The learned potential PET-MAD, first guess at the structure, which DFT may not use (8 atoms): 11 s on 4 vCPUs (Intel Xeon).", "r²SCAN+U single point, 22 runs: from 19 s (8 atoms, 144 k-points, light settings) to 4.3 min (8 atoms, 64 k-points, spin-polarised) on 4 vCPUs (Intel Xeon), summing to 26 min.", "r²SCAN+U single point, 3 runs (32 atoms, spin-polarised, light settings): from 37 s (36 k-points) to 65 s (48 k-points) on 16 vCPUs (Intel Xeon), summing to 2.7 min.", "r²SCAN+U search for the lowest filling of the orbitals, 3 runs (spin-polarised, light settings): from 21 s (16 atoms, 12 k-points) to 2.9 min (8 atoms, 16 k-points) on 4 vCPUs (Intel Xeon), summing to 4.2 min.", "r²SCAN+U relaxation, 7 runs (spin-polarised): from 45 s (8 atoms, 294 k-points, 2 steps) to 3.4 min (8 atoms, 720 k-points, 8 steps) on 16 vCPUs, summing to 15 min.", "r²SCAN+U single point with band energies, 3 runs (16 atoms, 360 k-points, spin-polarised): from 46 s (bands at 32 k-points) to 1.7 min (bands at 160 k-points) on 16 vCPUs (Intel Xeon), summing to 3.3 min.", "r²SCAN+U single point with density of states (16 atoms, 64 k-points, 512-point k-mesh for the density of states, spin-polarised): 24 s on 16 vCPUs (Intel Xeon).", "r²SCAN+U+SOC single point with density of states (16 atoms, 64 k-points, 512-point k-mesh for the density of states): 5.4 min on 16 vCPUs (Intel Xeon).", "r²SCAN+U+SOC single point with band energies (16 atoms, 64 k-points, bands at 12 k-points): 4.4 min on 16 vCPUs (Intel Xeon).", "Together these used 10 vCPU-hours."]}}